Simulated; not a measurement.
{"series": "On bare rutile GeO₂(110), one Ge atom takes one hfac after another", "what_changes": "their number", "about": "These values are gathered from the members' own records, and the series may have further members that aren't given here. A pair of members is compared in the methods that have both. The methods disagree on it if two put it in opposite orders, each by more than any stated margin, and it's otherwise too close to tell if one is within that margin. Signs are counted likewise. A percentage is null where the mean size is within the margin. Agreement between methods doesn't show that they're right.", "quantities": [{"quantity": "the energy to take up the last ligand from its acid, in eV", "methods_and_checks": ["A model of a step in thermal atomic layer etching. Materials and reagents are varied systematically, so this pair needn't be a known or workable etch. Each value is the energy of its equation's right side less the left, so a large positive one is a very unfavourable step. What isn't in square brackets is a gas. Each gas is the one written molecule, though some would condense or form dimers, as those of Al and Ga do strongly. Plane-wave PAW DFT, with no zero-point terms. Learned potentials proposed the structures, r²SCAN+rVV10 converged them, and any other method is a single point on those. RPBE has no dispersion term, so can put a state that dispersion binds, as it does a large adsorbed molecule, far too high. This sort missed our check against whether acetylacetone etches oxide powders continuously, a little or not at all, which tests only an order. Over 9 cases, the energy of an atom's whole removal from one flat face in r²SCAN+rVV10 put 7 of 20 like pairs (35%) in the measured order, where the mark was 75% and chance gives 50%. So these energies alone don't tell which oxides an acid etches. No other acid was tested. Split afterwards, 4 of 6 pairs of one valence were right, but only 3 of the other 14. The likely reason is that these energies lack the entropy of the gas that is used up, and so favour a metal that takes more ligands. With two or more ligands on the atom, one search alone can miss a far lower form. "], "members": [{"member": "1", "note": "[surface] + Hhfac → [Ge with 1 hfac, 1 H]. hfac is hexafluoroacetylacetonate. Its own record lists a doubt.", "r²SCAN+rVV10": -2.52, "HSE06-D3(BJ)": -2.3, "rev-vdW-DF2": -1.9, "RPBE": -0.11, "ωB97M-V": -2.64}, {"member": "2", "note": "[Ge with 1 hfac, 1 H] + Hhfac → [Ge with 2 hfac, 2 H]. With 2 hfac, the Ge atom has moved 2.2 Å from its site, and is already partly removed. hfac is hexafluoroacetylacetonate. By a learned potential, the surface with 2 hfac on its Ge atom and 2 H on its O atoms is metastable by about 2.3 eV. Its own record lists a doubt.", "r²SCAN+rVV10": 0.33, "HSE06-D3(BJ)": 0.66, "rev-vdW-DF2": 0.45, "RPBE": 1.55, "ωB97M-V": 0.36}, {"member": "3", "note": "[Ge with 2 hfac, 2 H] + Hhfac → [Ge with 3 hfac, 3 H]. With 2 hfac, the Ge atom has moved 2.2 Å from its site, and is already partly removed. With 3 hfac, the Ge atom has moved 6.0 Å from its site, and is already partly removed. hfac is hexafluoroacetylacetonate. By a learned potential, the surface with 2 hfac on its Ge atom and 2 H on its O atoms is metastable by about 2.3 eV. Its own record lists a doubt.", "r²SCAN+rVV10": -1.14, "HSE06-D3(BJ)": -0.88, "rev-vdW-DF2": -0.8, "RPBE": 0.33, "ωB97M-V": -1.21}, {"member": "4", "note": "[Ge with 3 hfac, 3 H] + Hhfac → [Ge with 4 hfac, 4 H]. With 3 hfac, the Ge atom has moved 4.5 Å from its site, and is already partly removed. With 4 hfac, the Ge atom has moved 4.3 Å from its site, and is already partly removed. hfac is hexafluoroacetylacetonate. By a learned potential, the surface with 3 hfac on its Ge atom and 3 H on its O atoms is metastable by about 1.2 eV. Its own record lists a doubt.", "r²SCAN+rVV10": -0.59, "ωB97M-V": -0.79}]}]}